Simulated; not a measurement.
{"formula": "Fe5Al4Si", "space_group": "P4/mmm", "property": "plasma frequency and Fermi velocity", "method": {"name": "r²SCAN", "program": "The DFT code and BoltzTraP2 26.3.1", "known_error": "In our tests on 28 metals, its plasma frequencies missed the measured ones by 13% in the median and were mostly too high, most of all in the magnets Fe and FeSn, at 1.7 and 2.6 times the measured."}, "notes": ["BoltzTraP2 interpolated the bands from 180 irreducible k-points. The sums over the Fermi surface are at 300 K, without spin–orbit coupling. The plasma frequency is Drude's, unscreened. All electrons are taken to have one mean free path λ, which isn't calculated. Correlations that make electrons heavier are left out.", "These are the figures of the magnetic order that is given, and can change much with that order.", "The remaining notes are on the crystal's structure and ground state.", "r²SCAN puts the magnetic metals Cr, Fe and Co too low in energy beside many of their compounds, so one that has been made can seem unstable, most of all where that element is among its competing phases.", "r²SCAN can give a metal moments that are too large, or that the real one lacks, and can choose the wrong order."], "values": {"plasma_frequency_eV": 2.94, "rms_fermi_velocity_1e5_m_per_s": 3.25, "resistivity_times_mean_free_path_1e-16_ohm_m2": 19.8, "lowest_plasma_frequency_eV": 2.34, "highest_plasma_frequency_eV": 3.2, "resistivity_times_mean_free_path_along_best_axis_1e-16_ohm_m2": 15.9, "resistivity_times_mean_free_path_along_worst_axis_1e-16_ohm_m2": 39.3, "spin_polarisation_of_current_percent": 1}, "structure": {"cell": {"a": 2.726, "c": 16.249}, "sites": [["Fe", "1a", 0, 0, 0], ["Fe", "2g", 0, 0, 0.219], ["Fe", "2g", 0, 0, 0.4179], ["Al", "2h", 0.5, 0.5, 0.1094], ["Al", "2h", 0.5, 0.5, 0.327], ["Si", "1d", 0.5, 0.5, 0.5]], "relaxed_in": "r²SCAN", "starting_structure": "a calculated one from the Alexandria database"}, "ground_state": {"method": "r²SCAN", "program": "dft", "energy_above_hull_meV_per_atom": 28, "magnetic_order": "ferrimagnetic", "kind_of_order_is_decided_in_this_method": null}, "notes_on_the_results": {"notes": ["The plasma frequency is 3.20 eV in the ab plane and 2.34 along c, with a root mean square of 2.94.", "The resistivity times λ is 15.9 × 10⁻¹⁶ Ω m² in the ab plane and 39.3 along c, with a harmonic mean of 19.8.", "The mean plasma frequency is 2.09 eV for the majority spin and 2.07 eV for the minority spin, which add in squares. In these sums the two spins have 0.14 and 0.24 states per eV and atom, with root-mean-square velocities of 3.77 and 2.89 × 10⁵ m/s. With one relaxation time, the current's spin polarisation is 1%, in favour of the majority spin.", "The remaining notes are on the crystal's structure and ground state.", "The search for the ground state also went on from the structure and moments of another calculation of this crystal, which had ended lower than its usual starts, and whose times aren't counted here. That calculation began from its own structure, in space group P4/mmm, which may have been a measured one.", "Another kind of magnetic order may lie about as low."]}, "run_times": {"this_property": ["r²SCAN single point with band energies, 3 runs (10 atoms, 676 k-points, spin-polarised): from 51 s (bands at 320 k-points) to 2.3 min (bands at 180 k-points) on 4 vCPUs (Intel Xeon), summing to 4.9 min.", "BoltzTraP2, band interpolation and Boltzmann transport, 2 runs (10 atoms, 16 bands): 7 s (77 irreducible k-points) and 9 s (180 irreducible k-points) on 4 vCPUs (Intel Xeon).", "Together these used 21 vCPU-minutes."]}}